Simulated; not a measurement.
{"formula": "Hf3ZrO8", "space_group": "P-1", "property": "point defect", "of": {"defect": "Nb on Hf's site", "site": ["Hf", "2i", 0.2236, 0.2084, 0.9794]}, "method": {"name": "r²SCAN supercell at one k-point, searched from several starting structures in PBEsol, relaxed in VASP, given its energies by single points in our DFT code, corrected for its size, and set against HSE06's band edges", "program": "VASP 6.6.1 for the supercells' structures, with our DFT code for their energies, our DFT code for the band edges and the permittivity, and pydefect 0.10.1 for the correction", "known_error": "Twenty donors' levels were 0.15 eV from measured ones on average, but the seven deeper than 0.1 eV were 0.4 off and the worst 1.4; formation energies were 0.5 eV off for Schottky and Frenkel pairs, nearly all in halides, and a like calculation of neutral oxygen vacancies was 0.8 eV off. All those tests but the oxygen vacancies' had VASP's energies for the supercells, and not our DFT code's. The cells weren't relaxed again in our DFT code, which would usually change the energies only slightly. A capture's relaxation and emission peak are more sensitive to that."}, "notes": ["Where Nb has a partly filled d or f shell, its levels are less sure, since r²SCAN misplaces such a shell.", "Each charge's spin was chosen in PBEsol, at a k-point that splits degenerate levels, so a higher one may be the true one. Only the nearest neighbours are listed, so longer bonds may be left out. HSE06 often makes so wide a gap too narrow, by a few tenths of an eV or, in the widest, by over 2 eV, so levels may lie further from one edge or both than is given, and one just inside the true gap may be missed. The edges' error also passes into the formation energies of charged states, and of those with a shallow or localised carrier.", "The remaining notes are on the crystal's structure and ground state.", "The gap in r²SCAN is typically 20 to 30% too narrow, by our tests."], "caution": "Some of these results are doubtful; see the notes after them.", "values": {"host_band_gap_eV": 5.51, "stable_charges": [1, 0, -1], "further_charges_may_be_stable": true, "transition_levels": [{"charges": "+1/0", "above_valence_band_eV": 3.88, "below_conduction_band_eV": 1.63}, {"charges": "0/-1", "above_valence_band_eV": 4.4, "below_conduction_band_eV": 1.11}], "formation_energy_with_fermi_level_at_valence_band_top_eV": {"+1": -3.42, "0": 0.46, "-1": 4.86}, "formation_energy_with_fermi_level_in_mid_gap_eV": -0.66, "growth_for_these_energies": {"favours_the_defect": "most", "chemical_potentials_from_elements_at_0_K_eV": {"Nb": -1.34, "Hf": -4.36}, "in_equilibrium_with": ["solid ZrO₂ from the Materials Project", "solid NbO₂ from the Materials Project"]}, "unpaired_electrons": {"+1": 0, "0": 1, "-1": 2}, "capture_of_a_carrier": {"charge_before": 0, "captures": "hole", "zero_phonon_line_eV": 3.88, "relaxation_energy_eV": 0.81, "mean_phonon_energy_meV": 79, "huang_rhys_factor": 10.2, "classical_barrier_to_nonradiative_capture_eV": 2.91, "emission_peak_if_radiative_eV": 3.07, "emission_width_at_300_K_eV": 0.62}}, "structure": {"cell": {"a": 5.124, "b": 5.304, "c": 10.385, "alpha": 89.94, "beta": 89.92, "gamma": 80.54}, "sites": [["Hf", "2i", 0.2232, 0.2082, 0.4791], ["Hf", "2i", 0.2236, 0.2084, 0.9794], ["Hf", "2i", 0.2244, 0.7089, 0.7712], ["Zr", "2i", 0.224, 0.7088, 0.2711], ["O", "2i", 0.0497, 0.9791, 0.1281], ["O", "2i", 0.0504, 0.4769, 0.1206], ["O", "2i", 0.0526, 0.9777, 0.6284], ["O", "2i", 0.0536, 0.4797, 0.6207], ["O", "2i", 0.4289, 0.3458, 0.8335], ["O", "2i", 0.4303, 0.342, 0.3333], ["O", "2i", 0.4306, 0.844, 0.4175], ["O", "2i", 0.4314, 0.8451, 0.9164]], "relaxed_in": "r²SCAN", "starting_structure": "an ordered model of a disordered alloy, made by putting other elements into a structure from the Materials Project or the Crystallography Open Database and relaxing it with the learned potential PET-OMat"}, "ground_state": {"method": "r²SCAN", "program": "our DFT code", "energy_above_hull_meV_per_atom": 0, "magnetic_order": "none"}, "notes_on_the_results": {"notes": ["Charges from +1 to −3 were calculated, in a supercell of 96 atoms whose images lie 10.6 Å apart. There, at one mean-value k-point, away from Γ, VASP relaxed 18 defect structures with PBEsol, and then, with r²SCAN, the best at each charge that the defect held. A relaxation stops, often at its first step in the second functional, once it is predicted to gain under 4 meV more in the first or 8 meV in the second, and that gain is counted. One that runs out of steps may have up to 50 meV left. The size correction (after Kumagai and Oba) uses a static permittivity of 15 to 21 by axis. Of three sites it is on the one that is lowest at a charge of +1, by 0.00 and 0.02 eV in PBEsol. Its other charges were started only there, and on another site its levels may differ.", "Aligned by the mean electrostatic potential, HSE06's valence-band top lies 0.69 eV below r²SCAN's, and its conduction-band bottom 0.42 eV above r²SCAN's, whose gap is 4.40 eV with the supercell's settings. These values leave out spin–orbit coupling, which hardly changes the ground state's gap. Unless it is said below, a deep level stays put while those edges move, so its depth changes by that edge's shift.", "The formation energies and levels are from single points in our DFT code with r²SCAN, at the same k-point, on the structures that VASP relaxed: the perfect cell's and the defect's at charges of +1, 0, −1, −2 and −3. The elements' energies are our DFT code's too, as the chemical potentials are. The structures, the spins, the orbitals that decide which states count and the relaxation that follows a capture are VASP's. So are r²SCAN's own gap and band edges above, and the energy by which the perfect crystal traps a carrier, which therefore compares only roughly with the energies here.", "At a charge of +1, it has 7 O at 1.94 to 2.25 Å, where Hf had 7 O at 2.04 to 2.25 Å. At a charge of 0, with one unpaired electron and 90% of the atoms' spin on one Nb, it has 7 O at 2.03 to 2.27 Å, where Hf had 7 O at 2.04 to 2.25 Å. At a charge of −1, with two unpaired electrons and 86% of the atoms' spin on one Nb, it has 7 O at 2.13 to 2.29 Å, where Hf had 7 O at 2.04 to 2.25 Å. At a charge of −2, with one unpaired electron and 77% of the atoms' spin on one Nb, it has 7 O at 2.14 to 2.29 Å, where Hf had 7 O at 2.04 to 2.25 Å.", "At a charge of 0 the defect can capture a hole from the valence-band top, which frees 3.88 eV. The atoms then move, by 1.2 amu^½ Å in mass-weighted distance, and give 0.81 eV to phonons, so the emission peaks at 3.07 eV. Of that relaxation, 0.30 eV is the correction for the cell's size, mostly for the ions' polarisation beyond it. The motion and its forces are only those within the cell. By the forces that set off that motion, the phonons' mean energy is 79 meV, and so the Huang–Rhys factor is 10. That makes the band 0.60 eV wide at half its height in the cold, and 0.62 eV at 300 K. The two states' parabolas cross 2.9 eV up, which is the classical barrier to capture without light. Any error in HSE06's gap passes into these energies. Stiff modes rule the phonons' mean energy, so the Huang–Rhys factor is a lower bound. The hole is taken from its band's edge, though by this method it first traps itself in this crystal, by 0.39 eV, which would lower the zero-phonon line by as much. In our tests in GaN, this method's emission peaks were 0.15 to 0.9 eV too low.", "At a charge of −2, but for the move of the conduction-band bottom to HSE06's, electrons are bound hardly more deeply than in the perfect crystal, if at all, and may lie on the host. So that charge isn't counted. Whether a charge more negative than −1 is stable isn't known, since that turns on an energy that this method can't give.", "These numbers aren't settled, and are only for information. With the Fermi level at the valence-band top, the formation energy came out at 10.32 eV at a charge of −2 and 16.09 eV at −3. Counted from the valence-band top, the runs put the level (−1/−2) at 5.46 eV.", "O₂ is taken as no richer than at 1000 K and 1 bar, and all else is at 0 K. With the Fermi level less than 3.42 eV above the valence-band top, or less than 0.65 eV below the conduction-band bottom, its energy is below zero, so it would form until it had pushed the Fermi level back."]}, "run_times": {"this_property": ["Our DFT code, r²SCAN single point, 7 runs: from 18 s (24 atoms, 40 k-points) to 2.6 min (96 atoms, 1 k-point, charged cell) on 4 vCPUs, summing to 9.7 min.", "Our DFT code, HSE06 single point with band energies (24 atoms, 18 k-points, bands at 2 k-points): 1.8 min on 16 vCPUs (AMD EPYC).", "Our DFT code, r²SCAN single point with band energies (24 atoms, 72 k-points, bands at 4 k-points): 12 s on 16 vCPUs (AMD EPYC).", "Our DFT code, r²SCAN DFPT Γ-point phonons, permittivity and Born charges with their ground state (24 atoms, 40 k-points, further k-points of its own for the field's response): 94 s on 16 vCPUs (AMD EPYC).", "pydefect, finite-size charge corrections, 22 runs: 2 to 4 s each on 4 vCPUs (AMD EPYC), summing to 62 s.", "Its runs, timed or not, include those on the perfect crystal, and any on an element, but not those behind its hull of competing phases."]}}